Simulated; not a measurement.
{"formula": "BaSr2GaO4F", "space_group": "I4/mcm", "property": "point defect", "of": {"defect": "F vacancy"}, "method": {"name": "DD-RSH-CAM supercell at one k-point, with the atoms held where r²SCAN left them after a search in PBEsol, and corrected for its size", "program": "VASP 6.6.1, with our DFT code for the band gap and the permittivities, and pydefect 0.10.1 for the correction", "known_error": "Seven anion vacancies' levels were 0.2 eV from measured ones on average."}, "notes": ["Charges from +1 to −1 were calculated, in a supercell of 72 atoms whose images lie 9.8 Å apart. There, at one mean-value k-point, away from Γ, VASP relaxed five defect structures with PBEsol, and then, with r²SCAN, the best at each charge that the defect held. A relaxation stops, often at its first step in the second functional, once it is predicted to gain under 4 meV more in the first or 8 meV in the second, and that gain is counted. One that runs out of steps may have up to 50 meV left. The size correction (after Kumagai and Oba) uses a static permittivity of 13.5 to 14.7 by axis.", "In our tests on nine oxides of Zn, Cd or main-group metals, DD-RSH-CAM's gap was always wider than the measured one, by 0.7 eV on average. So this gap may be too wide, and levels may lie nearer one edge or both than is given.", "The remaining notes are on the crystal's structure and ground state.", "The gap in r²SCAN is typically 20 to 30% too narrow, by our tests."], "structure": {"cell": {"a": 6.904, "c": 11.427}, "sites": [["Ba", "4a", 0, 0, 0.25], ["Sr", "8h", 0.1676, 0.6676, 0], ["Ga", "4b", 0, 0.5, 0.25], ["O", "16l", 0.1432, 0.6432, 0.3577], ["F", "4c", 0, 0, 0]], "relaxed_in": "r²SCAN", "starting_structure": "a calculated one from the Materials Cloud three-dimensional crystals database, as copied in the data set Massive Atomic Diversity"}, "values": {"host_band_gap_eV": 7.43, "stable_charges": [1, 0, -1], "transition_levels": [{"charges": "+1/0", "above_valence_band_eV": 4.72, "below_conduction_band_eV": 2.71}, {"charges": "0/-1", "above_valence_band_eV": 6.17, "below_conduction_band_eV": 1.25}]}, "ground_state": {"method": "r²SCAN", "program": "our DFT code", "energy_above_hull_meV_per_atom": 0, "magnetic_order": "none"}, "notes_on_the_results": {"notes": ["VASP then ran DD-RSH-CAM on three of the defect's structures and on the perfect cell, with the atoms held. Those are the states that were stable in r²SCAN or might become so, and the hybrid hasn't tested any other charge. The valence-band top is the perfect cell's highest level, moved by r²SCAN's step from its k-point to the true top, and the gap of 7.4 eV is DD-RSH-CAM's by our DFT code. DD-RSH-CAM's share of exact exchange falls from 100% at short range to 29% at long range, which is the inverse of the crystal's electronic permittivity, and is half way between at 0.3 Å.", "As the Fermi level rises through the gap, the defect's charge goes from +1 to 0, then −1. (+1/0) lies 4.72 eV above the valence-band top and 2.71 eV below the conduction-band bottom. (0/−1) lies 6.17 eV above the valence-band top and 1.25 eV below the conduction-band bottom.", "Counting from the valence-band top, the study from r²SCAN's energies, in HSE06's gap of 5.7 eV, has (+1/0) at 3.64 eV; (0/−1) at 5.06 eV. That puts (+1/0) 2.09 eV and (0/−1) 0.67 eV below HSE06's conduction-band bottom.", "At a charge of +1, its 4 nearest Sr (at first 2.57 Å away) move about 0.1 Å outwards, its 2 nearest Ba (at first 2.86 Å away) move about 0.1 Å outwards, and its 8 nearest O (at first 3.11 Å away) move about 0.1 Å inwards. At a charge of 0, with one unpaired electron and 80% of the atoms' spin on two Ba and four Sr, its 4 nearest Sr (at first 2.57 Å away) move by under 0.05 Å on average, its 2 nearest Ba (at first 2.86 Å away) move by under 0.05 Å on average, and its 8 nearest O (at first 3.11 Å away) move by under 0.05 Å on average. At a charge of −1, its 4 nearest Sr (at first 2.57 Å away) move about 0.05 Å inwards, its 2 nearest Ba (at first 2.86 Å away) move about 0.05 Å inwards, and its 8 nearest O (at first 3.11 Å away) move about 0.05 Å outwards."]}, "run_times": {"this_property": ["Our DFT code, r²SCAN DFPT permittivity and Born charges with their ground state (18 atoms, 32 k-points, further k-points of its own for the field's response): 11 s on 16 vCPUs (AMD EPYC).", "Our DFT code, RPA@r²SCAN dielectric matrix at one q-point with its ground state (18 atoms, 4 k-points, 1,136 empty bands, 150 eV screening cutoff): 35 s on 16 vCPUs (AMD EPYC).", "Our DFT code, DD-RSH-CAM single point (18 atoms, 3×3×3 k-mesh): 36 s on 16 vCPUs (AMD EPYC).", "Our DFT code, DD-RSH-CAM's screened stand-in single point with band energies (18 atoms, 3×3×3 k-mesh, bands at 1 k-point): 44 s on 16 vCPUs (AMD EPYC).", "Our DFT code, r²SCAN single point (18 atoms, 32 k-points): 5 s on 4 vCPUs (Intel Xeon 6975P-C).", "Our DFT code, HSE06 single point with band energies (18 atoms, 3×3×3 k-mesh, bands at 1 k-point): 40 s on 16 vCPUs (AMD EPYC).", "Our DFT code, r²SCAN single point with band energies (18 atoms, 75 k-points, bands at 4 k-points): 12 s on 4 vCPUs (AMD EPYC).", "Our DFT code, r²SCAN DFPT Γ-point phonons, permittivity and Born charges with their ground state (18 atoms, 32 k-points, further k-points of its own for the field's response): 28 s on 16 vCPUs (AMD EPYC).", "pydefect, finite-size charge corrections, 7 runs: 2 to 3 s each on 4 vCPUs, summing to 17 s.", "Its runs, timed or not, include those on the perfect crystal, and the semilocal search for the defect's structures."]}}